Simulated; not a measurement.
{"material": "amorphous Hf₅₇Al₄₃ oxynitride with 50% N", "nominal_atomic_percent": {"Al": 17.71, "Hf": 23.48, "N": 29.41, "O": 29.41}, "how_its_cells_were_made": "The learned potential PET-MAD-S 1.6 cooled 6 melts of about 102 atoms (starting temperature 4000 to 4500 K) at 88 to 99 K/ps, with its pressure corrected to DFT's, to 45% of their starting temperature, and then to 300 K in a few ps. VASP, in r²SCAN+rVV10 without spin, then relaxed each glass's atoms and volume at 0 K. Springs kept the hot anions from pairing. So fast a quench leaves more disorder than a real glass has, and the composition may really crystallise or unmix.", "cell": "Number 3 of 6. One cell's values scatter about the glass's.", "atoms_in_the_cell": {"Al": 18, "Hf": 24, "N": 30, "O": 30}, "structure": {"method": "A learned potential's quench, last relaxed in r²SCAN+rVV10 by our DFT code.", "cubic_cell_side_angstrom": 10.802, "positions_angstrom": {"Al": [[4.38, 4.58, 9.76], [7.07, 3.43, 0.23], [7.2, 0.63, 1.48], [1.31, 5.96, 2.07], [6.16, 2.99, 8.01], [8.85, 5.89, 9.7], [0.37, 7.89, 0.06], [1.97, 1.23, 1.66], [7.43, 7.32, 3.91], [1.94, 8.87, 2.99], [8.76, 4.13, 4.69], [0.45, 10.13, 8.4], [5.26, 9.15, 2.06], [8.63, 5.39, 2.13], [5.47, 8.66, 5.56], [3.08, 10.56, 9.32], [0.28, 8.72, 6.29], [6.47, 2.5, 3.31]], "Hf": [[3.1, 7.59, 7.8], [7.94, 10.05, 4.15], [7.74, 8.16, 0.47], [1.29, 5.01, 9.7], [5.51, 9.33, 9.55], [0.51, 0.54, 4.4], [1.49, 3.56, 4.28], [5.04, 3.75, 5.41], [4.23, 4.13, 2.2], [10.35, 6.8, 4.14], [6.0, 6.5, 7.44], [3.64, 0.76, 4.37], [5.72, 0.34, 7.12], [8.05, 8.81, 7.35], [3.17, 6.1, 4.58], [0.18, 5.08, 6.86], [3.74, 7.32, 0.38], [10.22, 10.21, 1.35], [4.69, 1.62, 0.21], [1.06, 1.96, 9.75], [9.55, 2.28, 7.17], [10.01, 2.69, 1.38], [8.3, 0.63, 9.49], [2.58, 2.42, 7.15]], "N": [[7.64, 9.51, 9.32], [0.31, 1.07, 0.7], [0.65, 3.19, 7.76], [4.17, 5.34, 0.59], [5.7, 8.12, 0.48], [7.22, 10.16, 6.05], [1.6, 6.55, 0.27], [0.28, 3.64, 10.8], [6.16, 8.81, 3.69], [2.34, 4.69, 2.89], [1.9, 0.66, 8.24], [7.53, 1.7, 7.93], [2.08, 1.65, 5.31], [5.74, 3.33, 9.73], [4.1, 7.29, 5.98], [5.6, 8.69, 7.63], [9.87, 9.65, 7.27], [1.6, 7.13, 3.59], [4.87, 0.41, 9.11], [9.01, 8.35, 4.18], [2.89, 4.35, 5.74], [4.75, 2.22, 6.89], [8.18, 1.85, 0.37], [10.7, 4.65, 4.81], [5.45, 0.05, 1.2], [3.4, 8.73, 9.61], [5.99, 3.02, 1.62], [8.22, 9.89, 1.27], [4.69, 2.4, 3.92], [2.27, 10.77, 3.0]], "O": [[7.3, 0.99, 3.2], [6.12, 4.53, 7.07], [8.83, 3.68, 2.76], [3.56, 8.42, 2.11], [10.15, 1.06, 8.88], [8.22, 4.85, 0.27], [6.92, 7.3, 5.8], [9.02, 4.09, 6.58], [0.22, 9.44, 10.05], [1.79, 6.04, 7.94], [2.86, 3.6, 9.3], [9.81, 0.1, 3.15], [8.38, 5.76, 4.06], [7.62, 6.66, 8.66], [7.07, 3.41, 4.71], [4.52, 10.29, 5.63], [10.23, 5.44, 8.79], [4.43, 6.12, 8.78], [9.5, 7.27, 10.63], [10.68, 7.02, 6.16], [2.72, 0.76, 10.76], [0.72, 2.21, 2.9], [9.9, 1.56, 5.44], [3.25, 2.47, 1.47], [10.33, 5.91, 2.2], [0.61, 8.68, 1.7], [7.63, 6.87, 2.06], [1.57, 8.85, 7.5], [4.89, 5.28, 3.87], [0.92, 9.43, 4.81]]}}, "density": {"method": "The volume that VASP's r²SCAN+rVV10 gave after the learned potential's quench.", "known_error": "It was 4% from the measured density (root mean square) in 45 oxide glasses and dense films.", "g_per_cm3": 7.47}, "thermal_conductivity": {"method": "Calculated by the harmonic theory of Allen and Feldman, in r²SCAN+rVV10 without spin, by our plane-wave PAW DFT code. That relaxed the cell's atoms again at its volume, to 0.003 eV/Å, and found its force constants by perturbation theory, at 500 eV and Γ. They were interpolated to 4×4×4 wavevectors, with the long-ranged forces of the Born charges. A mode's diffusivity sums its couplings to the others by the heat flux, and we gave that sum's delta function a Gaussian's standard deviation of 1.3 meV, which is four spacings of the lower half of the modes. The modes have Bose–Einstein statistics, and the structure is frozen at every temperature. Anharmonicity, the long free paths of sound waves, any electrons' heat and a film's interfaces are left out.", "known_error": "It usually reads low, and it failed its check on films. For about 55 bulk oxide glasses at room temperature, it gave a median 0.8 of the measured value, and 0.65 to 1.1 for eight in ten. About a quarter of those were measured as diffusivities, which we multiplied by our own heat capacities. For 19 oxide and nitride films the median was 0.8 too, but that range was 0.5 to 1.6, and it predicted the changes between one laboratory's films no better than assuming none. In–Zn and In–Ga–Zn oxides read 0.45 to 0.75, and no oxide of Hf or Zr could be checked. Other temperatures are nearly unchecked, and the cold values can be much lower still, as Si₃N₄'s was at 100 K.", "cautions": ["Some of these results are doubtful; see the notes after them."], "at_300_k_w_per_m_k": 0.762, "along_x_y_and_z_at_300_k_w_per_m_k": [0.71, 0.766, 0.811], "by_temperature_w_per_m_k": {"100 K": 0.351, "150 K": 0.491, "200 K": 0.606, "250 K": 0.695, "300 K": 0.762, "400 K": 0.851, "500 K": 0.902, "600 K": 0.933}, "notes_on_the_results": {"cautions": ["In this cell, some interpolated modes away from Γ are imaginary, and are left out."]}}, "dielectric_response": {"method": "Perturbation theory in r²SCAN+rVV10 by our DFT code, on a shifted 2×2×2 mesh, with the ions' part from the harmonic modes at Γ. One soft mode can dominate that part in a cell.", "known_error": "These weren't themselves checked against measurements. In 356 oxide cells both constants were a median 2% above those of a method in VASP, whose static constant erred by about 25% against measured oxides. That one was 1.6 to 1.8 times too high for five of nine films with much La or Zr, and only 0.4 to 0.6 of the four highest measured constants, those of Nb₂O₅, SrTa₂O₆, LaLuO₃ and a bismuth borate.", "electronic_dielectric_constant": 5.01, "static_dielectric_constant": 19.2, "mean_born_charges_e": {"Al": 2.93, "Hf": 4.55, "N": -2.98, "O": -2.43}}, "run_times": ["r²SCAN+rVV10 relaxation, perturbation theory with a field and Allen–Feldman sums in our DFT code (102 atoms): 677 s on 16 vCPUs (AMD EPYC)."]}